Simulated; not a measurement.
{"formula": "CaZnVF6", "space_group": "P-31c", "property": "band gap and magnetic moments under pressure", "method": {"name": "r²SCAN+U (U = 1 eV on V), from cells of slightly less and more volume with the shape and atoms relaxed, at 0 K", "program": "dft", "known_error": "In our tests of r²SCAN on nine mostly stiff crystals without moments, the gap's dE/d ln V was on average 1.0 eV from the measured one and its dE/dP 7 meV per GPa, though a soft crystal's error per GPa can be many times that, and those tests say nothing of a magnet's slopes."}, "notes": ["The remaining notes are on the crystal's structure and ground state.", "In our tests on five chlorides and bromides, the gap in r²SCAN with a U was up to 1.5 eV too narrow. We have tested no fluoride, whose gap may be several eV too narrow.", "r²SCAN+U can choose the wrong magnetic order, or give one to a crystal that really has none."], "caution": "The crystal's structure or ground state is in some doubt; see the notes after the results.", "structure": {"cell": {"a": 5.331, "c": 9.693}, "sites": [["Ca", "2b", 0, 0, 0], ["Zn", "2c", "1/3", "2/3", 0.25], ["V", "2d", "2/3", "1/3", 0.25], ["F", "12i", 0.0074, 0.3512, 0.1367]], "relaxed_in": "r²SCAN+U (U = 1 eV on V)", "starting_structure": "a calculated one from the Alexandria database"}, "values": {"gap_slope_with_pressure_meV_per_GPa": 23.8, "gap_slope_with_log_volume_eV": -1.88, "least_direct_gap_slope_with_log_volume_eV": -1.92, "log_moment_slope_with_log_volume": 0.01, "hydrostatic_bulk_modulus_GPa": 78.9}, "ground_state": {"method": "r²SCAN+U", "program": "dft", "energy_above_hull_meV_per_atom": 27, "band_gap_eV": 2.03, "magnetic_order": "ferromagnetic", "kind_of_order_is_decided_in_this_method": false}, "notes_on_the_results": {"notes": ["With 2% less and more volume (steps of 0.02 in ln V), and the shape and atoms relaxed, in the same magnetic order, the pressure changes by +1.64 and −1.52 GPa, which is a bulk modulus of 78.9 GPa. Each 1% of volume changes a by 0.17% and c by 0.65%.", "The r²SCAN+U gap changes by +37 meV when squeezed and by −38 meV when stretched, so dE/d ln V is −1.88 eV and dE/dP is 23.8 meV per GPa.", "The least direct gap changes by +38 meV when squeezed and by −39 meV when stretched, so its dE/d ln V is −1.92 eV and its dE/dP is 24.3 meV per GPa.", "The integral of the spin density's size, which is 0.34 μB per atom, changes by −0.02% when squeezed and by +0.02% when stretched, so d ln m/d ln V is 0.01. The net moment doesn't change.", "The remaining notes are on the crystal's structure and ground state.", "The magnetic order is undecided, since the lowest states are too close to rank with confidence.", "The gap depends on the order: in r²SCAN+U and on the same k-points, another state, with opposed spins and no net moment, has a gap that is 0.09 eV wider."]}, "run_times": {"this_property": ["r²SCAN+U relaxation in a fixed cell, 5 runs (18 atoms, 196 k-points, spin-polarised): from 9 s (2 steps) to 52 s (4 steps) on 16 vCPUs, summing to 1.8 min.", "r²SCAN+U single point with band energies, 3 runs (18 atoms, 196 k-points, bands at 32 k-points, spin-polarised): 8 to 12 s each on 16 vCPUs (AMD EPYC), summing to 29 s.", "Together these used 37 vCPU-minutes."]}}